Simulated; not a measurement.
{"formula": "Ca3Ga2N4", "space_group": "C2/m", "property": "Bader charges", "method": {"name": "r²SCAN, with Bader's analysis of the density", "program": "our DFT code", "known_error": "In our tests on over 100 crystals, our DFT code's and VASP's mean charges of an element differed by 0.01 e in the median, and by about 0.3 e at most, in perchlorates, where our DFT code's match a calculation with all the electrons."}, "notes": ["Sites are numbered by element in the order of the structure's list, and are given only where an element's atoms differ by 0.05 e or more.", "A Bader charge is not an oxidation state: in a salt it's usually smaller, and in an alloy it also counts how the atoms share the space.", "Our own script averages the atoms' charges, and gives any maximum of the density on a bond between two like atoms of a non-metal or metalloid to those atoms.", "The remaining notes are on the crystal's structure and ground state.", "The gap in r²SCAN is typically 20 to 30% too narrow, by our tests."], "caution": "The crystal's structure or ground state is in some doubt; see the notes after the results.", "values": {"mean_charges_e": {"Ca": 1.46, "Ga": 1.42, "N": -1.81}, "charges_of_unlike_sites_e": {"N1": -1.77, "N2": -1.85}, "mean_basin_volumes_Å3": {"Ca": 12.7, "Ga": 11.4, "N": 17.2}}, "structure": {"cell": {"a": 11.468, "b": 3.413, "c": 8.665, "beta": 130.07}, "sites": [["Ca", "2a", 0, 0, 0], ["Ca", "4i", 0.1781, 0, 0.7915], ["Ga", "4i", 0.3649, 0, 0.6429], ["N", "4i", 0.2401, 0, 0.3488], ["N", "4i", 0.4246, 0, 0.1304]], "relaxed_in": "r²SCAN", "starting_structure": "a calculated one from the Alexandria database"}, "ground_state": {"method": "r²SCAN", "program": "our DFT code", "energy_above_hull_meV_per_atom": 15, "magnetic_order": "none"}, "notes_on_the_results": {"notes": ["The remaining notes are on the crystal's structure and ground state.", "The crystal lies 15 meV per atom above another structure of this formula, a measured one (COD 4323350) in space group C2/c."]}, "run_times": {"this_property": ["Our DFT code, r²SCAN single point with Bader charges (9 atoms, 375 k-points): 20 s on 4 vCPUs (AMD EPYC)."]}}